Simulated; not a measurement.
{"formula": "CeNbO4Cl", "space_group": "C2/m", "property": "orbital make-up of the electronic states", "method": {"name": "r²SCAN, with Löwdin's projections of the states", "program": "our DFT code", "known_error": "In our tests on 61 crystals, our DFT code and VASP agreed within 0.05 eV on a centre and 1 point on a share nine times in ten, but another choice of orbitals often changes a share by 10 to 60% of itself, and typically moves a centre by 0.1 eV, or by 0.3 for an early metal's d and 0.7 for a metal's p."}, "notes": ["Our DFT code projects the states on free atoms' orbitals, made orthogonal by Löwdin's method, and our own script averages over energy, so counts and shares are approximate.", "A shell's centre is the mean energy of the middle 80% of its filled states, over all its element's atoms, and its marks are the means around their 10% and 90% points. Its count includes its share of the bonds, so a formally empty shell has one too.", "What a shell has below the lowest energy that is counted, as in the 2s bands of N, O and F, is left out, so its count can be short.", "Energies are from the valence-band top, and states are counted down to −12 eV. A shell may have gaps between its marks, so its centre is a mean and needn't be a level. Weight in a distant band can pull a mark far out, and the centre too.", "The shares of the highest filled and the lowest empty state are means over any states that are degenerate with them. Those within 0.3 eV can differ, since a flatter band nearby can outweigh that state.", "The rest of the states lies in shells that aren't named, such as most elements' outer s, or in no orbital, as between the atoms. Most metals' empty p shells aren't projected on, so their neighbours' counts and shares take in part of that weight.", "The d shell of Ce is wide enough to take in part of the neighbours' states, so its weight in the filled states can be too high.", "These states are calculated without spin–orbit coupling, which would split Ce 4f.", "The remaining notes are on the crystal's structure and ground state.", "The gap in r²SCAN is typically 20 to 30% too narrow, by our tests."], "values": {"filled_shells": {"Ce 5d": {"electrons_per_atom": 1.4, "centre_eV": -2.87, "lower_mark_eV": -4.1, "upper_mark_eV": -1.2}, "Ce 4f": {"electrons_per_atom": 0.9, "centre_eV": -1.55, "lower_mark_eV": -3.1, "upper_mark_eV": -0.5}, "Nb 4d": {"electrons_per_atom": 2.6, "centre_eV": -3.29, "lower_mark_eV": -4.1, "upper_mark_eV": -2.0}, "O 2p": {"electrons_per_atom": 4.7, "centre_eV": -2.15, "lower_mark_eV": -3.8, "upper_mark_eV": -0.7}, "Cl 3p": {"electrons_per_atom": 5.4, "centre_eV": -0.95, "lower_mark_eV": -2.2, "upper_mark_eV": -0.2}}, "shares_within_0.3_eV_of_the_valence_band_top_percent": {"Cl 3p": 72, "O 2p": 20, "Ce 4f": 4, "Ce 5d": 2, "the rest": 1}, "shares_within_0.3_eV_of_the_conduction_band_bottom_percent": {"Ce 4f": 95, "O 2p": 2, "Nb 4d": 1, "Cl 3p": 1}, "shares_of_the_highest_filled_state_percent": {"Cl 3p": 86, "Ce 4f": 6, "O 2p": 3, "Ce 5d": 2, "Nb 4d": 1, "the rest": 1}, "shares_of_the_lowest_empty_state_percent": {"Ce 4f": 96, "Nb 4d": 3}}, "structure": {"cell": {"a": 10.602, "b": 7.237, "c": 6.943, "beta": 109.14}, "sites": [["Ce", "4i", 0.232, 0, 0.1248], ["Nb", "4i", 0.3671, 0, 0.7402], ["O", "4i", 0.3064, 0, 0.4625], ["O", "4i", 0.4487, 0, 0.1702], ["O", "8j", 0.2084, 0.3051, 0.1596], ["Cl", "4i", 0.0047, 0, 0.7655]], "relaxed_in": "r²SCAN", "starting_structure": "a calculated one from the Alexandria database"}, "ground_state": {"method": "r²SCAN", "program": "our DFT code", "energy_above_hull_meV_per_atom": 60, "magnetic_order": "none"}, "run_times": {"this_property": ["Our DFT code, r²SCAN single point with density of states (14 atoms, 100 k-points, 900-point k-mesh for the density of states): 52 s on 16 vCPUs (Intel Xeon)."]}}